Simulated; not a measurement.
{"formula": "RbPb2Br5", "space_group": "I4/mcm", "property": "the gap and the moments in HISS, a hybrid with two range separations", "method": {"name": "a middle-range hybrid, starting from the crystal as relaxed in r²SCAN+rVV10", "program": "dft", "run_in": "HISS", "in_general": "HISS has exact exchange only at middle range (Lucero et al., 2012). Spin–orbit coupling and zero-point motion are left out. Allowing for those, in our tests it usually beat HSE06 in main-group semiconductors above 1.5 eV (tetrahedral ones mostly within 0.3), copper and silver halides, and wide-gap ionic crystals, though there it stays too narrow. Narrower gaps were too wide, and transition-metal oxides' by up to 3 eV. The DFT code gives the levels and the moments, and our own scripts find the band edges among them.", "caveats": ["Spin–orbit coupling, which is left out, may narrow this gap. In our tests on 186 insulators with lead, pooled over methods from PBE and r²SCAN to hybrids and G₀W₀, it took 0.3 eV off the gap in the median, and up to 1.4.", "The authors of HISS fitted its three parameters partly to the band gaps of a small set of solids, and this crystal may have been among them."]}, "notes": ["The DFT code calculated the crystal as relaxed in r²SCAN+rVV10, with no atom moved, in HISS, which has exact exchange only at middle range, on PBE: at most 36%, where two electrons are 0.8 Å apart, and none where they meet or are far apart."], "values": {"band_gap_by_HISS_in_eV": 4.13, "excess_of_the_least_direct_gap_over_the_band_gap_by_HISS_in_eV": 0.15}, "structure": {"cell": {"a": 8.394, "c": 14.41}, "sites": [["Rb", "4a", 0, 0, 0.25], ["Pb", "8h", 0.1633, 0.6633, 0], ["Br", "4c", 0, 0, 0], ["Br", "16l", 0.1549, 0.6549, 0.3629]], "relaxed_in": "r²SCAN+rVV10", "starting_structure": "a measured one from the Crystallography Open Database"}, "notes_on_the_results": {"notes": ["Band gap (HISS): 4.13 eV, indirect, from a point near k = (0.56, 0, 0.03) to the zone-boundary point k = (0, 0, 1). The least direct gap is 4.28 eV, at the zone-boundary point k = (0, 0, 1). Spin–orbit coupling, which is left out, may narrow this gap. In our tests on 186 insulators with lead, pooled over methods from PBE and r²SCAN to hybrids and G₀W₀, it took 0.3 eV off the gap in the median, and up to 1.4. r²SCAN+rVV10's own gap is 3.35 eV, and its least direct gap is 3.48 eV. Here k is in the reciprocal axes of the conventional cell."]}, "run_times": {"this_calculation": ["HISS single point with band energies (16 atoms, 16 k-points, bands at 3 k-points): 1.8 min on 16 vCPUs (Intel Xeon)."]}}